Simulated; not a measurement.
{"formula": "Y4Pd3Si", "space_group": "Pmm2", "property": "orbital make-up of the electronic states", "method": {"name": "r²SCAN, with Löwdin's projections of the states", "program": "our DFT code", "known_error": "In our tests on 61 crystals, our DFT code and VASP agreed within 0.05 eV on a centre and 1 point on a share nine times in ten, but another choice of orbitals often changes a share by 10 to 60% of itself, and typically moves a centre by 0.1 eV, or by 0.3 for an early metal's d and 0.7 for a metal's p."}, "notes": ["Our DFT code projects the states on free atoms' orbitals, made orthogonal by Löwdin's method, and our own script averages over energy, so counts and shares are approximate.", "A shell's centre is the mean energy of the middle 80% of its filled states, over all its element's atoms, and its marks are the means around their 10% and 90% points. Its count includes its share of the bonds, so a formally empty shell has one too.", "Energies are from the Fermi level, and states are counted down to −12 eV, or −17 for Y 4d and Si 3p. A shell may have gaps between its marks, so its centre is a mean and needn't be a level. Weight in a distant band can pull a mark far out, and the centre too.", "Densities of states are of both spins, and are converged to about 5%, except beside narrow peaks and in dips. Those at the Fermi level are averaged over about 0.1 eV, so beside a steep edge they take in its tail.", "The rest of the states lies in shells that aren't named, such as most elements' outer s, or in no orbital, as between the atoms. Most metals' empty p shells aren't projected on, so their neighbours' counts and shares take in part of that weight.", "The d shell of Y is wide enough to take in part of the neighbours' states, so its weight in the filled states and at the Fermi level can be too high."], "values": {"filled_shells": {"Y 4d": {"electrons_per_atom": 1.9, "centre_eV": -2.25, "lower_mark_eV": -4.7, "upper_mark_eV": -0.3}, "Pd 4d": {"electrons_per_atom": 9.3, "centre_eV": -3.54, "lower_mark_eV": -4.3, "upper_mark_eV": -2.5}, "Si 3p": {"electrons_per_atom": 3.2, "centre_eV": -2.28, "lower_mark_eV": -4.3, "upper_mark_eV": -0.6}}, "states_at_the_fermi_level_per_eV_per_atom": 0.66, "mean_states_per_eV_per_atom_in_ranges_from_the_fermi_level": {"−1.5 to 0 eV": 0.53, "−0.3 to 0 eV": 0.54, "0 to 0.3 eV": 0.81, "0 to 1.5 eV": 0.85}, "shares_at_the_fermi_level_percent": {"Y 4d": 61, "Si 3p": 9, "Pd 4d": 6, "the rest": 24}, "states_at_the_fermi_level_per_eV_per_atom_of_its_element": {"Y 4d": 0.81, "Pd 4d": 0.11, "Si 3p": 0.47}}, "structure": {"cell": {"a": 3.937, "b": 4.28, "c": 10.692}, "sites": [["Y", "1a", 0, 0, 0], ["Y", "1b", 0, 0.5, 0.2764], ["Y", "1c", 0.5, 0, 0.4973], ["Y", "1d", 0.5, 0.5, 0.7787], ["Pd", "1a", 0, 0, 0.7223], ["Pd", "1b", 0, 0.5, 0.5534], ["Pd", "1c", 0.5, 0, 0.2128], ["Si", "1d", 0.5, 0.5, 0.0599]], "relaxed_in": "r²SCAN", "starting_structure": "a calculated one from the Alexandria database"}, "ground_state": {"method": "r²SCAN", "program": "our DFT code", "energy_above_hull_meV_per_atom": 21, "magnetic_order": "none"}, "notes_on_the_results": {"notes": ["Within 1.5 eV of the Fermi level the density of states, per eV and atom and averaged over about 0.1 eV, is highest (1.03) at +1.20 eV. Within 1.5 eV of the Fermi level it is lowest (0.40) at −0.45 eV."]}, "run_times": {"this_property": ["Our DFT code, r²SCAN single point with density of states (8 atoms, 288 k-points, 1,530-point k-mesh for the density of states): 33 s on 16 vCPUs (AMD EPYC)."]}}